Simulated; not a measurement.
{"formula": "CaV2O4", "space_group": "P1", "property": "magnetic ground state among collinear orders", "method": {"name": "r²SCAN+U (U = 1 eV on V)", "program": "dft", "known_error": "On oxides and halides with a U in our tests, it told rightly whether a magnet has a net moment or is an antiferromagnet in 158 of 184, missed measured ordered moments by 0.3 μB on average, and gave an order to 10 of 11 that really have none. Its competing phases and elements may have used any of our builds. Put on one zero, their energies agreed within 0.13 meV per atom in nine of ten, but about one magnetic run in fifty ended in another state."}, "notes": ["The moments are spins alone, and a site's is that within a sphere whose radius is about 0.4 of its atom's shortest bond.", "A label such as V4 counts that element's sites, in the structure's order.", "In our tests on oxides, the gap in r²SCAN with a U missed measured ones by 0.5 eV on average, and was about as often too wide as too narrow.", "With a U, an order of the d orbitals can distort a crystal far more than it really does."], "caution": "Some of these results are doubtful; see the notes after them.", "values": {"magnetic_order": "ferrimagnetic", "kind_of_order_is_decided_in_this_method": false, "net_moment_μB_per_formula_unit": 2.67, "magnetisation_T": 0.37, "site_moments_μB": {"V4": 1.57, "V6": 1.51, "V8": 1.53, "V9": 1.5, "V11": 1.54, "V2": 1.52, "V5": 1.53, "V12": -1.5, "V7": -1.48, "V1": 1.51, "V10": 1.56, "V3": 1.53}, "list_of_orders": [{"order": "spins opposed in none of the V3–V4 pairs at 2.99 Å, all of the V2–V5 pairs at 3.02 Å, all of the V1–V7 pairs at 3.04 Å, none of the V5–V8 pairs at 3.04 Å and all of the V7–V9 pairs at 3.71 Å", "energy_meV_per_magnetic_atom": -0.6}, {"order": "the ground state's order (spins opposed in none of the V3–V4 pairs at 2.99 Å, none of the V2–V5 pairs at 3.02 Å, all of the V1–V7 pairs at 3.04 Å, none of the V5–V8 pairs at 3.04 Å and all of the V7–V9 pairs at 3.71 Å)", "energy_meV_per_magnetic_atom": 0.0}, {"order": "spins opposed in none of the V3–V4 pairs at 2.99 Å, none of the V2–V5 pairs at 3.02 Å, all of the V1–V7 pairs at 3.04 Å, none of the V5–V8 pairs at 3.04 Å and none of the V7–V9 pairs at 3.71 Å", "energy_meV_per_magnetic_atom": 0.0}, {"order": "parallel spins", "energy_meV_per_magnetic_atom": 0}, {"order": "spins opposed in all of the V3–V4 pairs at 2.99 Å, none of the V2–V5 pairs at 3.02 Å, all of the V1–V7 pairs at 3.04 Å, all of the V5–V8 pairs at 3.04 Å and all of the V7–V9 pairs at 3.71 Å", "energy_meV_per_magnetic_atom": 2.9}]}, "structure": {"cell": {"a": 6.142, "b": 6.159, "c": 15.244, "alpha": 88.45, "beta": 88.16, "gamma": 61.77}, "sites": [["Ca", "1a", 0, 0, 0], ["Ca", "1a", 0.0008, 0.0048, 0.2439], ["Ca", "1a", 0.3387, 0.3363, 0.3339], ["Ca", "1a", 0.341, 0.3384, 0.956], ["Ca", "1a", 0.3427, 0.344, 0.5823], ["Ca", "1a", 0.6776, 0.6794, 0.6668], ["V", "1a", 0.0036, 0.4997, 0.1257], ["V", "1a", 0.0116, 0.0104, 0.6178], ["V", "1a", 0.1727, 0.1753, 0.7859], ["V", "1a", 0.1744, 0.6892, 0.7877], ["V", "1a", 0.341, 0.8409, 0.4552], ["V", "1a", 0.4949, 0.0066, 0.1254], ["V", "1a", 0.4982, 0.504, 0.1257], ["V", "1a", 0.6701, 0.6694, 0.2908], ["V", "1a", 0.6745, 0.6794, 0.9106], ["V", "1a", 0.6848, 0.1762, 0.7855], ["V", "1a", 0.8388, 0.3422, 0.4556], ["V", "1a", 0.8404, 0.8399, 0.4554], ["O", "1a", 0.0112, 0.5116, 0.8584], ["O", "1a", 0.0208, 0.9982, 0.3894], ["O", "1a", 0.1415, 0.1671, 0.5291], ["O", "1a", 0.1503, 0.7266, 0.5371], ["O", "1a", 0.1791, 0.1853, 0.0625], ["O", "1a", 0.1908, 0.6357, 0.059], ["O", "1a", 0.2932, 0.8879, 0.7104], ["O", "1a", 0.3251, 0.3317, 0.1941], ["O", "1a", 0.3542, 0.3402, 0.7274], ["O", "1a", 0.3857, 0.802, 0.2009], ["O", "1a", 0.4993, 0.5259, 0.8556], ["O", "1a", 0.5156, 0.0104, 0.8612], ["O", "1a", 0.534, 0.95, 0.3745], ["O", "1a", 0.5396, 0.5174, 0.3832], ["O", "1a", 0.6345, 0.1942, 0.0594], ["O", "1a", 0.6585, 0.6841, 0.5226], ["O", "1a", 0.6728, 0.6763, 0.0358], ["O", "1a", 0.7187, 0.142, 0.5301], ["O", "1a", 0.7958, 0.3933, 0.2037], ["O", "1a", 0.8032, 0.8121, 0.1971], ["O", "1a", 0.8689, 0.2911, 0.7043], ["O", "1a", 0.8842, 0.8599, 0.7108], ["O", "1a", 0.9591, 0.5399, 0.3822], ["O", "1a", 0.996, 0.0243, 0.8537]], "relaxed_in": "r²SCAN+U (U = 1 eV on V)", "starting_structure": "a calculated one from the Materials Project"}, "ground_state": {"method": "r²SCAN+U", "program": "dft", "energy_above_hull_meV_per_atom": 85}, "notes_on_the_results": {"notes": ["By their coarse meshes of k-points, the list's energies can be several meV off.", "The crystal's relaxation began in space group Cm with 42 atoms in the primitive cell, and didn't keep that symmetry.", "The crystal lies 85 meV per atom above another structure of this formula, one from the Materials Project in space group P2_1/c.", "The magnetic order is undecided, since the lowest states are too close to rank with confidence. One of them has opposed spins and no net moment, and the values are for another. Spins are parallel out to 3.02 Å, and opposed in all of the V1–V7 pairs at 3.05 Å and in none of the V11–V8 pairs at 3.06 Å.", "No state is clearly lower than this one, of those found from 48 collinear starts. The list's distances and energies, per V, are from rougher runs with fewer k-points, on the structure relaxed from parallel spins. With the two compared states relaxed and with the full k-points, this state lies 1.0 meV per V below parallel spins. In the rougher runs, an opposed order at +1.6 meV per V has a gap in r²SCAN+U that is 0.22 eV wider than parallel spins'. The list leaves out further states, from +0.1 up.", "The electrons with a U may settle in several states, and this is the lowest that a search found in this cell. The orbitals with a U have less symmetry than the starting structure, and the atoms were free to follow. A run that starts from free atoms' orbitals, with high parallel spins, ends instead in another insulating state. That lies 2 meV per atom above the lowest state that a search of the orbitals finds, with both on a starting guess that a learned potential had relaxed and DFT hadn't."]}}